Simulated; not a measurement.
{"formula": "Mg2PdAg", "space_group": "P4/mmm", "property": "Bader charges", "method": {"name": "r²SCAN, with Bader's analysis of the density", "program": "our DFT code", "known_error": "In our tests on over 100 crystals, our DFT code's and VASP's mean charges of an element differed by 0.01 e in the median, and by about 0.3 e at most, in perchlorates, where our DFT code's match a calculation with all the electrons."}, "notes": ["A Bader charge is not an oxidation state: in a salt it's usually smaller, and in an alloy it also counts how the atoms share the space.", "Our own script averages the atoms' charges, and gives any maximum of the density on a bond between two like atoms of a non-metal or metalloid to those atoms.", "Electrons between the atoms, as in an electride, count as an atom's unless the density has a maximum there."], "structure": {"cell": {"a": 3.197, "c": 6.61}, "sites": [["Mg", "2g", 0, 0, 0.2333], ["Pd", "1c", 0.5, 0.5, 0], ["Ag", "1d", 0.5, 0.5, 0.5]], "relaxed_in": "r²SCAN", "starting_structure": "a calculated one from the Materials Project"}, "values": {"mean_charges_e": {"Mg": 1.57, "Pd": -1.82, "Ag": -1.32}, "mean_basin_volumes_Å3": {"Mg": 5.9, "Pd": 28.0, "Ag": 27.8}}, "ground_state": {"method": "r²SCAN", "program": "our DFT code", "energy_above_hull_meV_per_atom": 0, "magnetic_order": "none"}, "run_times": {"this_property": ["Our DFT code, r²SCAN single point with Bader charges (4 atoms, 3,150 k-points): 17 s on 4 vCPUs (AMD EPYC)."]}}